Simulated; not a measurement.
{"material": "amorphous SiO₂/largely crystalline HfO₂ with an oxide layer of 75% Lu and 25% Zr", "family": "dipole layers between amorphous silica and largely crystalline hafnia", "design": {"dopant": "Lu", "codopant": "Zr", "share": 25}, "added_cations_1e14_per_cm2": {"Lu": 5.44, "Zr": 1.81}, "method": "Learned potentials made this structure. NEP89 quenched the two films, and PET-MAD relaxed them, and then, with every mass set to 25 u, melted the middle of the stack at 5000 K, held it at 3200 K for 4.5 ps, cooled it to 1400 K in 9 ps and then to 100 K, and relaxed it. r²SCAN at 500 eV (PAW, Γ point, dipole correction) then relaxed it for up to 12 steps, towards 0.12 eV/Å. Atoms tagged 0 stayed where the potentials put them, and those tagged 2 moved as one body. The undoped stacks' and crystalline oxides' values were calculated beforehand in the DFT code, with the same PAW files. A threshold shift is the vacuum step of a blank, which is the same stack with a layer of HfO₂, less this stack's.", "check_against_measurements": "This method missed its check: for six elements, differences between mean shifts were 0.32 V off, where 0.25 was allowed and predicting no change gives 0.44. That supports a large change's direction, and not its size. The other quantities are unchecked. No measured shift was compared for Lu. No measured shift was compared for Zr.", "limits": "There is no silicon channel, gate metal or fixed charge, and the layer was put at the interface by hand. The potentials have no explicit long-range electrostatics. PET-MAD's energies favour large dipoles more than r²SCAN's do, so it probably exaggerates differences between layers. The slab's free faces can set its gap. The melt's height is fixed by an assumed volume for each oxide, which the added thickness mostly repeats.", "note": "This is one small glass. Its step scatters from glass to glass by 0.6 to 1.2 V, depending on the layer, so only the mean of many is a prediction. A state's shares are as the DFT code divides it among the atoms, and another division would give other shares.", "zero_of_the_shifts": "The blank only adds HfO₂ to HfO₂, which should shift nothing, yet its vacuum step lies 0.26 ± 0.05 V from that of the stack with no layer, for an unknown cause. So the zero of these shifts is unsure by about that much, and those from the blank were mostly more negative than the measured ones. This layer's mean shift is negative from the blank and positive from the stack with no layer, so the calculation doesn't show which way it moves a threshold.", "threshold_shift_of_all_cells_V": {"mean": -0.255, "standard_error": 0.071, "cells": 127, "mean_from_the_stack_with_no_layer": 0.009}, "r2SCAN": {"vacuum_step_hafnia_less_silica_eV": -1.552, "slab_gap_eV": 4.415, "highest_filled_state_shares": {"O": 0.94, "Si": 0.0, "Hf": 0.02, "Lu": 0.03, "Zr": 0.01}, "lowest_empty_state_shares": {"O": 0.4, "Si": 0.0, "Hf": 0.58, "Lu": 0.0, "Zr": 0.02}, "threshold_shift_V": -0.451, "largest_force_left_eV_per_angstrom": 0.096, "dopants": {"Lu": {"effective_coordination_number": 5.78, "oxygen_bond_angstrom": 2.227, "share_of_its_oxygens_on_Si": 0.55, "share_of_its_oxygens_on_Hf": 0.66}, "Zr": {"effective_coordination_number": 5.67, "oxygen_bond_angstrom": 2.118, "share_of_its_oxygens_on_Si": 0.23, "share_of_its_oxygens_on_Hf": 0.77}}, "Si_O_Si_bridges": 39, "oxygens_on_one_Si": 19, "O_O_bonds": 0}, "structure_from_the_learned_potentials": {"cell_angstrom": [10.5, 10.5, 30.0], "elements": "O O Si O Si Si Si O O O O Si O O O O O O O Si O Si O Si O Si Si O O Si O Si O O O O O Si O O Si O Si Si O O Si O O O O Si Si O O O Si O Si O O O O O O O O Si O Si Si O Hf O O Hf O Hf O O Hf O Hf O O O O O Hf Hf O O Hf O O O O Hf O O Hf O O O O O O O Hf Hf O O O O Hf O Hf O Hf Hf O O Hf Hf Hf O O Hf O O Hf O Hf O O O O Hf O Hf O O O O O Lu Lu O Lu O O O Zr O O O Lu O Zr Lu O Lu O O O", "tags": "011100011011011010010101011011011011110001000101111110110001100010011101221111111222212112211211212112111122122121222221122211212222211122112121111111111111111111111", "positions_angstrom": [[1.367, 3.552, 9.395], [0.913, 6.264, 16.11], [6.918, 4.804, 9.934], [3.437, 4.738, 14.011], [2.68, 0.043, 7.6], [1.785, 3.06, 7.899], [7.221, 2.867, 6.284], [2.434, 8.551, 13.615], [9.022, 9.994, 11.194], [1.906, 1.447, 7.832], [4.839, 9.635, 13.268], [3.843, 8.492, 12.706], [5.672, 4.278, 8.987], [8.109, 3.872, 16.366], [4.339, 7.051, 13.232], [3.459, 10.0, 8.946], [5.159, 1.672, 20.57], [0.466, 3.497, 6.974], [2.461, 7.602, 8.926], [2.279, 1.089, 15.604], [6.526, 1.433, 5.883], [0.147, 5.317, 15.004], [8.234, 2.994, 7.636], [7.43, 9.993, 10.982], [9.153, 5.465, 6.906], [3.391, 9.088, 17.004], [6.428, 9.214, 13.573], [6.089, 9.77, 7.117], [6.948, 8.792, 12.066], [1.014, 9.449, 13.872], [8.081, 5.749, 9.224], [10.37, 9.142, 11.173], [10.296, 3.015, 11.458], [5.876, 3.805, 6.497], [0.738, 9.832, 12.329], [10.258, 7.572, 11.62], [6.242, 5.488, 11.218], [1.211, 3.703, 11.005], [10.291, 7.312, 8.219], [7.688, 7.738, 7.694], [4.943, 3.433, 7.807], [1.667, 8.879, 16.961], [8.811, 6.591, 8.027], [9.366, 3.856, 6.754], [3.839, 0.305, 6.452], [3.683, 8.497, 11.105], [5.399, 0.698, 6.849], [2.351, 3.166, 12.064], [1.109, 5.33, 11.14], [5.216, 4.987, 17.211], [0.293, 3.795, 15.362], [0.045, 6.072, 12.102], [8.835, 3.681, 11.748], [5.242, 8.067, 8.907], [7.84, 3.559, 10.485], [3.405, 0.019, 16.125], [3.756, 8.474, 9.478], [8.5, 3.417, 5.364], [6.584, 8.789, 8.284], [4.874, 3.04, 12.883], [9.162, 5.247, 12.098], [1.533, 9.385, 7.303], [3.312, 3.668, 7.597], [7.314, 9.8, 9.333], [1.285, 0.353, 14.561], [0.505, 9.265, 9.696], [5.182, 1.82, 8.039], [7.955, 5.351, 15.703], [8.022, 3.087, 13.03], [3.306, 3.228, 13.415], [1.046, 8.33, 8.482], [6.717, 0.831, 11.515], [8.49, 9.715, 23.101], [4.992, 0.65, 24.628], [3.773, 7.643, 16.24], [4.928, 0.157, 19.122], [1.552, 9.489, 20.908], [8.7, 0.078, 18.907], [8.452, 6.92, 20.561], [8.627, 9.426, 20.921], [1.516, 0.296, 19.299], [10.237, 5.583, 22.82], [1.485, 4.464, 23.105], [3.24, 0.327, 22.817], [3.238, 5.574, 22.811], [10.359, 1.442, 18.928], [10.24, 0.332, 22.809], [6.535, 6.813, 18.873], [10.2, 2.869, 20.484], [6.739, 7.05, 24.202], [1.487, 0.649, 24.63], [8.605, 9.296, 17.104], [3.254, 2.758, 20.509], [1.485, 3.091, 24.58], [4.978, 6.945, 20.806], [5.75, 1.54, 17.875], [4.984, 3.092, 24.583], [6.519, 1.861, 13.251], [3.237, 3.048, 22.623], [6.876, 4.058, 18.926], [6.701, 8.157, 20.492], [8.486, 5.903, 24.636], [6.534, 5.52, 14.96], [3.226, 4.087, 19.048], [1.355, 4.182, 20.914], [1.454, 1.68, 20.791], [10.238, 8.306, 22.623], [6.738, 8.304, 22.619], [8.425, 5.606, 19.041], [10.239, 7.053, 24.208], [4.989, 5.901, 24.625], [6.833, 9.779, 19.201], [10.24, 3.056, 22.622], [8.531, 4.229, 20.94], [3.239, 7.048, 24.198], [3.239, 8.3, 22.614], [10.24, 1.799, 24.203], [6.74, 0.331, 22.812], [6.74, 1.797, 24.207], [6.786, 2.863, 20.58], [3.217, 1.315, 19.052], [8.49, 0.649, 24.629], [1.488, 9.714, 23.101], [3.239, 1.797, 24.208], [10.235, 8.051, 20.493], [10.412, 9.37, 18.904], [8.488, 8.344, 24.575], [3.233, 8.0, 20.485], [4.988, 8.342, 24.573], [8.491, 3.091, 24.577], [4.988, 4.46, 23.104], [6.74, 5.579, 22.813], [8.489, 4.466, 23.107], [5.164, 9.314, 17.332], [6.538, 8.356, 14.926], [6.169, 2.122, 15.28], [1.491, 8.343, 24.574], [4.99, 9.714, 23.101], [4.896, 9.453, 20.883], [6.246, 3.232, 16.962], [1.491, 5.902, 24.631], [10.173, 6.807, 18.661], [6.734, 3.052, 22.626], [3.0, 2.203, 14.622], [3.21, 9.341, 18.765], [5.917, 7.198, 16.667], [6.823, 0.052, 16.302], [8.278, 1.347, 17.314], [5.488, 5.281, 13.1], [10.051, 4.107, 18.75], [1.446, 6.95, 20.691], [0.02, 8.572, 14.77], [4.858, 5.42, 19.276], [3.294, 6.662, 18.912], [5.01, 4.186, 20.966], [9.132, 5.79, 14.73], [10.014, 2.641, 17.004], [7.159, 0.091, 14.079], [10.329, 8.192, 16.861], [2.699, 6.616, 14.759], [8.337, 1.655, 20.337], [1.482, 5.455, 19.148], [8.082, 6.339, 16.998], [0.812, 5.913, 13.577], [1.4, 1.58, 16.851]]}, "structure_after_r2SCAN": {"cell_angstrom": [10.5, 10.5, 30.0], "elements": "O O Si O Si Si Si O O O O Si O O O O O O O Si O Si O Si O Si Si O O Si O Si O O O O O Si O O Si O Si Si O O Si O O O O Si Si O O O Si O Si O O O O O O O O Si O Si Si O Hf O O Hf O Hf O O Hf O Hf O O O O O Hf Hf O O Hf O O O O Hf O O Hf O O O O O O O Hf Hf O O O O Hf O Hf O Hf Hf O O Hf Hf Hf O O Hf O O Hf O Hf O O O O Hf O Hf O O O O O Lu Lu O Lu O O O Zr O O O Lu O Zr Lu O Lu O O O", "tags": "011100011011011010010101011011011011110001000101111110110001100010011101221111111222212112211211212112111122122121222221122211212222211122112121111111111111111111111", "positions_angstrom": [[1.367, 3.552, 9.395], [0.987, 6.367, 16.006], [6.886, 4.865, 9.92], [3.472, 4.928, 13.93], [2.68, 0.043, 7.6], [1.785, 3.06, 7.899], [7.221, 2.867, 6.284], [2.473, 8.746, 13.582], [9.045, 10.176, 11.155], [1.906, 1.447, 7.832], [4.862, 9.85, 13.15], [3.867, 8.67, 12.672], [5.672, 4.278, 8.987], [8.176, 4.102, 16.123], [4.405, 7.26, 13.218], [3.459, 10.0, 8.946], [5.208, 2.017, 20.313], [0.466, 3.497, 6.974], [2.461, 7.602, 8.926], [2.306, 1.271, 15.454], [6.526, 1.433, 5.883], [0.255, 5.475, 14.84], [8.234, 2.994, 7.636], [7.457, 10.132, 10.919], [9.153, 5.465, 6.906], [3.457, 9.308, 16.788], [6.454, 9.441, 13.442], [6.089, 9.77, 7.117], [6.967, 8.941, 11.978], [1.042, 9.63, 13.768], [8.081, 5.749, 9.224], [10.355, 9.27, 11.15], [10.286, 3.136, 11.432], [5.876, 3.805, 6.497], [0.803, 9.984, 12.219], [10.183, 7.72, 11.62], [6.193, 5.664, 11.112], [1.185, 3.833, 10.964], [10.291, 7.312, 8.219], [7.688, 7.738, 7.694], [4.943, 3.433, 7.807], [1.764, 8.991, 16.652], [8.811, 6.591, 8.027], [9.366, 3.856, 6.754], [3.839, 0.305, 6.452], [3.664, 8.564, 11.088], [5.399, 0.698, 6.849], [2.336, 3.354, 12.014], [1.049, 5.464, 10.991], [5.264, 5.311, 16.946], [0.39, 3.933, 15.107], [0.046, 6.218, 12.012], [8.846, 3.812, 11.743], [5.242, 8.067, 8.907], [7.762, 3.631, 10.555], [3.47, 0.228, 15.905], [3.756, 8.474, 9.478], [8.5, 3.417, 5.364], [6.584, 8.789, 8.284], [4.865, 3.24, 12.732], [9.167, 5.382, 12.025], [1.533, 9.385, 7.303], [3.312, 3.668, 7.597], [7.314, 9.8, 9.333], [1.275, 0.553, 14.441], [0.505, 9.265, 9.696], [5.182, 1.82, 8.039], [8.062, 5.591, 15.49], [8.089, 3.226, 13.05], [3.321, 3.432, 13.319], [1.046, 8.33, 8.482], [6.719, 0.982, 11.374], [8.555, 10.099, 22.79], [5.057, 1.034, 24.318], [3.919, 7.875, 16.068], [4.968, 0.486, 18.858], [1.606, 9.859, 20.608], [8.77, 0.379, 18.665], [8.513, 7.297, 20.316], [8.738, 9.807, 20.609], [1.576, 0.683, 18.965], [10.303, 5.966, 22.509], [1.551, 4.847, 22.794], [3.305, 0.711, 22.506], [3.304, 5.958, 22.5], [10.371, 1.77, 18.696], [10.305, 0.716, 22.498], [6.63, 7.126, 18.622], [10.26, 3.22, 20.199], [6.805, 7.434, 23.891], [1.553, 1.033, 24.319], [8.624, 9.537, 16.916], [3.319, 3.111, 20.215], [1.551, 3.475, 24.269], [5.04, 7.302, 20.513], [5.815, 1.875, 17.647], [5.05, 3.476, 24.273], [6.52, 2.074, 13.063], [3.303, 3.432, 22.312], [6.93, 4.381, 18.638], [6.754, 8.495, 20.203], [8.552, 6.286, 24.325], [6.644, 5.774, 14.759], [3.296, 4.421, 18.738], [1.418, 4.553, 20.608], [1.52, 2.057, 20.474], [10.304, 8.689, 22.312], [6.804, 8.688, 22.308], [8.485, 5.919, 18.839], [10.305, 7.436, 23.897], [5.054, 6.285, 24.314], [6.887, 10.148, 18.963], [10.305, 3.44, 22.311], [8.588, 4.612, 20.631], [3.305, 7.431, 23.887], [3.304, 8.684, 22.304], [10.306, 2.183, 23.892], [6.806, 0.715, 22.501], [6.805, 2.181, 23.896], [6.827, 3.184, 20.283], [3.296, 1.666, 18.776], [8.556, 1.033, 24.318], [1.554, 10.098, 22.79], [3.305, 2.181, 23.897], [10.322, 8.411, 20.208], [10.522, 9.696, 18.574], [8.554, 8.728, 24.264], [3.276, 8.354, 20.202], [5.054, 8.726, 24.262], [8.556, 3.475, 24.266], [5.054, 4.843, 22.794], [6.805, 5.962, 22.502], [8.555, 4.85, 22.796], [5.228, 9.587, 17.148], [6.627, 8.606, 14.783], [6.158, 2.388, 15.066], [1.557, 8.726, 24.263], [5.056, 10.097, 22.79], [4.938, 9.805, 20.598], [6.28, 3.542, 16.698], [1.556, 6.285, 24.32], [10.215, 7.126, 18.436], [6.799, 3.436, 22.315], [3.013, 2.409, 14.521], [3.226, 9.677, 18.489], [6.032, 7.469, 16.466], [6.851, 0.333, 16.119], [8.33, 1.611, 17.053], [5.486, 5.474, 13.003], [10.111, 4.422, 18.456], [1.513, 7.3, 20.399], [-0.005, 8.752, 14.599], [4.91, 5.763, 19.0], [3.358, 7.011, 18.635], [5.069, 4.548, 20.668], [9.262, 5.994, 14.544], [10.039, 2.894, 16.778], [7.167, 0.334, 13.916], [10.349, 8.447, 16.668], [2.759, 6.806, 14.715], [8.391, 2.019, 20.076], [1.542, 5.798, 18.822], [8.201, 6.583, 16.769], [0.919, 6.088, 13.43], [1.448, 1.705, 16.75]]}, "run_times": ["melt and quench of 2 cells with the learned potential PET-MAD, 64 runs (165 atoms): 2,137 to 4,841 s each on 4 vCPUs (AMD EPYC, Intel Xeon).", "r²SCAN relaxation, 127 runs (165 atoms): 140 to 736 s each on 16 vCPUs (AMD EPYC, Intel Xeon).", "HSE06 single point, 4 runs (165 atoms): 404 to 910 s each on 16 vCPUs (AMD EPYC, Intel Xeon)."]}